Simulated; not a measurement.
{"formula": "V4Cr3Al", "space_group": "P4/mmm", "property": "magnetic moments under pressure", "method": {"name": "r²SCAN, from cells of slightly less and more volume with the shape and atoms relaxed, at 0 K", "program": "dft", "known_error": "In our tests of r²SCAN on three strongly magnetic metals, the net moment's fall with pressure was within 12% of the measured one in two of them, but three times too small in YFe₂, and in 29 crystals whose d ln m/d ln V was 1 or more, another meta-GGA found no magnetic order in half, and typically differed by a factor of two in the rest."}, "notes": ["r²SCAN can give V, Cr or Mn moments that are too large, or that the real metal lacks, and may then make it far too soft. In one test, on ten metals in which a third or more of the atoms were of those elements and had at least 1 μB, three bulk moduli were 24 to 43% below the measured ones, and the rest within 18%.", "The remaining notes are on the crystal's structure and ground state.", "r²SCAN puts the magnetic metals Cr, Fe and Co too low in energy beside many of their compounds, so one that has been made can seem unstable, most of all where that element is among its competing phases.", "r²SCAN can give a metal moments that are too large, or that the real one lacks, and can choose the wrong order."], "values": {"log_moment_slope_with_log_volume": 6.19, "hydrostatic_bulk_modulus_GPa": 126}, "structure": {"cell": {"a": 4.195, "c": 5.926}, "sites": [["V", "4i", 0, 0.5, 0.2369], ["Cr", "1a", 0, 0, 0], ["Cr", "1b", 0, 0, 0.5], ["Cr", "1c", 0.5, 0.5, 0], ["Al", "1d", 0.5, 0.5, 0.5]], "relaxed_in": "r²SCAN", "starting_structure": "a calculated one from the Alexandria database"}, "ground_state": {"method": "r²SCAN", "program": "dft", "energy_above_hull_meV_per_atom": 96, "magnetic_order": "ferrimagnetic"}, "notes_on_the_results": {"notes": ["With 2% less and more volume (steps of 0.02 in ln V), and the shape and atoms relaxed, in the same magnetic order, the pressure changes by +2.70 and −2.36 GPa, which is a bulk modulus of 126 GPa. Each 1% of volume changes a by 0.34% and c by 0.32%.", "The integral of the spin density's size, which is 1.11 μB per atom, changes by −12.63% when squeezed and by +12.12% when stretched, so d ln m/d ln V is 6.19. The net moment changes by +0.032 and −0.070 μB per formula unit."]}, "run_times": {"this_property": ["r²SCAN relaxation in a fixed cell, 5 runs (8 atoms, 864 k-points, spin-polarised): from 12 s (3 steps) to 25 s (2 steps) on 16 vCPUs, summing to 89 s."]}}